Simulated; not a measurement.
{"formula": "Ba3Ag4Zn2", "space_group": "C2/m", "property": "optical response and colour of a metal", "method": {"name": "r²SCAN", "program": "dft", "known_error": "In our tests on 21 metals, its reflectance near 633 nm missed the measured one by 4 percentage points in the median, but by 19 to 28 in copper, TiN and AuAl₂, and in an earlier test by 38 in VN."}, "notes": ["The spectrum is that of independent particles, without local fields or spin–orbit coupling. The free electrons' damping isn't calculated, but taken as 0.1 eV. The transitions between bands are smeared by 0.1 eV, and their lifetimes, which would smooth peaks and dips, are left out.", "A reflectance is a flat surface's at normal incidence, and the colour is that of its mirror reflection in daylight. They and ε are means over polarisations. The film is free-standing and has that mean ε, and the sunlight is AM1.5G. The sphere is far smaller than the wavelength, and a value for a range is a mean over photon energy.", "r²SCAN puts the filled d bands of Ag too high, so any transitions from them begin too low, in a true metal by some tenths of an eV.", "The lowest plasmon is taken as the first energy at which ε₁ rises through zero with an ε₂ under 2, or under 5 if that zero is sharp. The strongest peak of energy loss can lie far higher."], "values": {"unscreened_plasma_energy_of_free_electrons_eV": 3.75, "least_unscreened_plasma_energy_over_polarisations_eV": 3.19, "polarisation_of_plasmon_and_onset": "in the direction in which the crystal conducts best", "lowest_plasmon_eV": 7.43, "interband_onset_eV": null, "reflectance_percent": {"450 nm": 61, "550 nm": 61, "633 nm": 63, "650 nm": 64}, "permittivity_at_633_nm": {"ε1": -9.1, "ε2": 11}, "interband_ε2": {"0.5 eV": 53, "0.75 eV": 33, "1 eV": 29, "1.25 eV": 20, "1.5 eV": 18, "2 eV": 10, "3 eV": 3.3, "5 eV": 3.3}, "plasmonic_quality_−ε1/ε2_at_633_nm": 0.86, "colour_CIELAB": {"L*": 83, "a*": 1, "b*": 1, "C*": 1}, "sunlight_absorbed_by_an_opaque_piece_percent": 35, "daylight_through_a_10_nm_film_percent": 41, "width_of_hyperbolic_range_eV": 0.0, "absorption_of_a_small_sphere_in_water_um2_per_um3": {"400 to 700 nm": 35, "700 to 1350 nm": 6.9}, "mean_interband_ε2_from_800_to_2500_nm": 28}, "structure": {"cell": {"a": 12.274, "b": 4.714, "c": 9.378, "beta": 103.77}, "sites": [["Ba", "2a", 0, 0, 0], ["Ba", "4i", 0.3354, 0, 0.3312], ["Ag", "4i", 0.0612, 0, 0.3869], ["Ag", "4i", 0.283, 0, 0.9375], ["Zn", "4i", 0.3871, 0, 0.7173]], "relaxed_in": "r²SCAN", "starting_structure": "a calculated one from the Alexandria database"}, "ground_state": {"method": "r²SCAN", "program": "dft", "energy_above_hull_meV_per_atom": 15, "magnetic_order": "none"}, "notes_on_the_results": {"notes": ["The free electrons' plasma energy is 3.75 eV (4.1 along b, 3.9 at 24° from c and 3.2 at 37° from a). The plasmon is given for light polarised in the direction in which the crystal conducts best. That polarisation's ε₁ first rises through zero at 4.27 eV, but with an ε₂ of 2.4 that is too damped to count as a plasmon. With such a loss a zero counts only if its width is under a fifth of its energy, and this one's width is 2.02 eV. The lowest zero that is sharp, or has little loss, is the plasmon at 7.43 eV.", "Up to 8 eV, the mean ε₂ of the transitions between bands has a local peak of 3.5 at 5.6 eV. For light polarised in the direction in which the crystal conducts best, the ε₂ of the transitions between bands is already over 1 at 0.3 eV, the lowest energy that is looked at, so no onset is given. A clear window, in which it stays under 1 just above the plasmon, is looked for only where the plasmon lies under 5 eV.", "At 633 nm, by axis, ε is −12 + 13i along b, −12 + 11i at 30° from c and −2.8 + 8.0i at 44° from a. Depending on the polarisation, the reflectance runs from 47 to 72%, a contrast of 24 points by the unrounded values.", "Between 0.5 and 5 eV, a small sphere of it in water absorbs with its most prominent peak at 3.31 eV, where its cross-section for each volume is 120 μm² per μm³ and ε is −3.3 + 2.0i for the polarisation that absorbs most. The sphere's plasmon needs ε₁ near −3.5 and a small ε₂.", "From 5.16 eV to 6.31 eV, ε₁ is negative for one polarisation and positive for another, and that is the widest of several such stretches. But to count as hyperbolic it has to be larger in size than ε₂ in both, and no such range is 0.05 eV wide. Within that stretch it comes nearest at 5.67 eV, where ε is −0.54 + 3.3i along b and 0.69 + 4.0i at 46° from a."]}, "run_times": {"this_property": ["r²SCAN single point with independent-particle optics (9 atoms, 240 k-points, 154 bands, k·p interpolation between the k-points): 2.9 min on 4 vCPUs (AMD EPYC)."]}}